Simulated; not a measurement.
{"formula": "Ba3YMg4", "space_group": "P4/mmm", "property": "orbital make-up of the electronic states", "method": {"name": "r²SCAN, with Löwdin's projections of the states", "program": "our DFT code", "known_error": "In our tests on 61 crystals, our DFT code and VASP agreed within 0.05 eV on a centre and 1 point on a share nine times in ten, but another choice of orbitals often changes a share by 10 to 60% of itself, and typically moves a centre by 0.1 eV, or by 0.3 for an early metal's d and 0.7 for a metal's p."}, "notes": ["Our DFT code projects the states on free atoms' orbitals, made orthogonal by Löwdin's method, and our own script averages over energy, so counts and shares are approximate.", "A shell's centre is the mean energy of the middle 80% of its filled states, over all its element's atoms, and its marks are the means around their 10% and 90% points. Its count includes its share of the bonds, so a formally empty shell has one too.", "Energies are from the Fermi level, and states are counted down to −17 eV. A shell may have gaps between its marks, so its centre is a mean and needn't be a level. Weight in a distant band can pull a mark far out, and the centre too.", "Densities of states are of both spins, and are converged to about 5%, except beside narrow peaks and in dips. Those at the Fermi level are averaged over about 0.1 eV, so beside a steep edge they take in its tail.", "The rest of the states lies in shells that aren't named, such as most elements' outer s, or in no orbital, as between the atoms. Most metals' empty p shells aren't projected on, so their neighbours' counts and shares take in part of that weight.", "The empty d shell of Ba is projected on for the shares, and not for the counts.", "The d shells of Ba and Y are wide enough to take in part of the neighbours' states, so their weight in the filled states and at the Fermi level can be too high.", "These states are calculated without spin–orbit coupling, which would split Ba 5p."], "caution": "The crystal's structure or ground state is in some doubt; see the notes after the results.", "structure": {"cell": {"a": 4.142, "c": 17.53}, "sites": [["Ba", "1a", 0, 0, 0], ["Ba", "2g", 0, 0, 0.2681], ["Y", "1b", 0, 0, 0.5], ["Mg", "2h", 0.5, 0.5, 0.1329], ["Mg", "2h", 0.5, 0.5, 0.4063]], "relaxed_in": "r²SCAN", "starting_structure": "a calculated one from the Alexandria database"}, "values": {"filled_shells": {"Ba 5p": {"electrons_per_atom": 6.0, "centre_eV": -14.19, "lower_mark_eV": -14.4, "upper_mark_eV": -14.0}, "Y 4d": {"electrons_per_atom": 2.5, "centre_eV": -0.98, "lower_mark_eV": -2.6, "upper_mark_eV": -0.2}}, "states_at_the_fermi_level_per_eV_per_atom": 0.7, "mean_states_per_eV_per_atom_in_ranges_from_the_fermi_level": {"−1.5 to 0 eV": 0.71, "−0.3 to 0 eV": 0.92, "0 to 0.3 eV": 0.83, "0 to 1.5 eV": 0.87}, "shares_at_the_fermi_level_percent": {"Ba 5d": 50, "Y 4d": 21, "the rest": 29}, "states_at_the_fermi_level_per_eV_per_atom_of_its_element": {"Ba 5d": 0.94, "Y 4d": 1.18}}, "ground_state": {"method": "r²SCAN", "program": "our DFT code", "energy_above_hull_meV_per_atom": 42, "magnetic_order": "ferromagnetic", "kind_of_order_is_decided_in_this_method": false}, "notes_on_the_results": {"notes": ["Within 1.5 eV of the Fermi level the density of states, per eV and atom and averaged over about 0.1 eV, is highest (1.24) at the upper end of that range. Within 1.5 eV of the Fermi level it is lowest (0.23) at the lower end of that range.", "The remaining notes are on the crystal's structure and ground state.", "The magnetic order is undecided, since a rougher run with opposed spins, which are slight within the atomic spheres, ended near or below parallel spins and wasn't followed up. DFT often gives a metal weak moments that the real one lacks, so this one's may not be real."]}, "run_times": {"this_property": ["Our DFT code, r²SCAN single point with density of states, 4 runs (8 atoms, 1,024-point k-mesh for the density of states, spin-polarised): from 32 s (243 k-points) to 54 s (507 k-points) on 16 vCPUs (AMD EPYC), summing to 2.8 min.", "Of these, the runs added for the analysis of the shells (methods run: r²SCAN) used 22 vCPU-minutes.", "Of these, the runs added for the analysis of the Fermi level (methods run: r²SCAN) used 23 vCPU-minutes.", "A calculation may also rest on runs that weren't added for it."]}}